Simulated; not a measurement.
{"formula": "LaNiZn2", "space_group": "Cmcm", "property": "Bader charges", "method": {"name": "r²SCAN, with Bader's analysis of the density", "program": "our DFT code", "known_error": "In our tests on over 100 crystals, our DFT code's and VASP's mean charges of an element differed by 0.01 e in the median, and by about 0.3 e at most, in perchlorates, where our DFT code's match a calculation with all the electrons."}, "notes": ["A Bader charge is not an oxidation state: in a salt it's usually smaller, and in an alloy it also counts how the atoms share the space.", "Our own script averages the atoms' charges, and gives any maximum of the density on a bond between two like atoms of a non-metal or metalloid to those atoms.", "Electrons between the atoms, as in an electride, count as an atom's unless the density has a maximum there."], "values": {"mean_charges_e": {"La": 1.31, "Ni": -0.71, "Zn": -0.3}, "mean_basin_volumes_Å3": {"La": 22.2, "Ni": 16.0, "Zn": 17.7}}, "structure": {"cell": {"a": 4.111, "b": 9.721, "c": 7.359}, "sites": [["La", "4c", 0, 0.0532, 0.25], ["Ni", "4c", 0, 0.7859, 0.25], ["Zn", "8f", 0, 0.3361, 0.0548]], "relaxed_in": "r²SCAN", "starting_structure": "a calculated one from the Open Quantum Materials Database"}, "ground_state": {"method": "r²SCAN", "program": "our DFT code", "energy_above_hull_meV_per_atom": 0, "magnetic_order": "none"}, "run_times": {"this_property": ["Our DFT code, r²SCAN single point with Bader charges (8 atoms, 600 k-points): 31 s on 4 vCPUs (AMD EPYC)."]}}